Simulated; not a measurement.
{"formula": "CuMg2AlSe4", "space_group": "I-42m", "property": "band gap under pressure", "method": {"name": "r²SCAN, from cells of slightly less and more volume with the shape and atoms relaxed, at 0 K", "program": "dft", "known_error": "In our tests of r²SCAN on nine mostly stiff crystals without moments, the gap's dE/d ln V was on average 1.0 eV from the measured one and its dE/dP 7 meV per GPa, though a soft crystal's error per GPa can be many times that."}, "notes": ["The remaining notes are on the crystal's structure and ground state.", "r²SCAN puts Cu's and Ag's filled d levels too high, so such a compound's gap is typically 0.6 to 1.1 eV too narrow, and can close."], "structure": {"cell": {"a": 5.767, "c": 11.493}, "sites": [["Cu", "2a", 0, 0, 0], ["Mg", "4d", 0, 0.5, 0.25], ["Al", "2b", 0, 0, 0.5], ["Se", "8i", 0.2457, 0.2457, 0.3844]], "relaxed_in": "r²SCAN", "starting_structure": "a calculated one from the Alexandria database"}, "values": {"gap_slope_with_pressure_meV_per_GPa": 86.2, "gap_slope_with_log_volume_eV": -5.04, "least_direct_gap_slope_with_log_volume_eV": -5.04, "hydrostatic_bulk_modulus_GPa": 58.4}, "ground_state": {"method": "r²SCAN", "program": "dft", "energy_above_hull_meV_per_atom": 18, "band_gap_eV": 1.94, "magnetic_order": "none"}, "notes_on_the_results": {"notes": ["With 2% less and more volume (steps of 0.02 in ln V), and the shape and atoms relaxed, the pressure changes by +1.22 and −1.12 GPa, which is a bulk modulus of 58.4 GPa. Each 1% of volume changes a by 0.36% and c by 0.28%.", "The r²SCAN gap changes by +102 meV when squeezed and by −100 meV when stretched, so dE/d ln V is −5.04 eV and dE/dP is 86.2 meV per GPa.", "The gap stays direct, so the least direct gap has nearly the same slope."]}, "run_times": {"this_property": ["r²SCAN relaxation in a fixed cell, 5 runs (8 atoms, 200 k-points): from 14 s to 22 s (both of those: 1 step) on 4 vCPUs (AMD EPYC), summing to 94 s.", "r²SCAN single point with band energies, 3 runs (8 atoms, 75 k-points, bands at 37 k-points): 13 to 15 s each on 4 vCPUs (AMD EPYC), summing to 42 s.", "Together these used 9.1 vCPU-minutes."]}}